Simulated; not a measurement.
{"property": "binding energies and charge levels of a defect pair", "host": "α-quartz SiO₂", "formula": "SiO2", "space_group": "P3_221", "defect": "Ga on a site of Si next to S on a site of O", "symbol": "Ga_Si–S_O", "method": "The defects' values and the gaps are calculated by DFT, and not measured. The main ones are the hybrid HSE06's, with PBE0's and r²SCAN's beside them where those were obtained. The program is the DFT code, a plane-wave PAW code, at 420 eV, with one mean-value k-point in each supercell. In every functional the cell is held at r²SCAN's lattice, and the host's sites and the distances between them are r²SCAN's. At each charge r²SCAN relaxed many starts in the small cell (sites, bonds made or broken, spins and random moves), and the best of those in the main cell. HSE06 then relaxed the best few at the charges that might be stable, with further starts where a carrier might settle on one atom. PBE0, whose gap is wider, relaxed HSE06's lowest states again. Charged cells have Kumagai and Oba's correction (Phys. Rev. B 89, 195205), by our own code, with the static permittivity. Band edges are the perfect crystal's in the same functional, a hybrid's from a coarse mesh plus r²SCAN's change to a fine one, and they aren't shifted to the measured gap. As a check of the size, r²SCAN's lowest structures were relaxed again in the large cell. There is no spin–orbit coupling, dispersion term or vibrational energy. Each run's spin is collinear and fixed. Open shells with no net spin were tried only on dangling bonds in a covalent crystal, or where some moments had turned over by themselves. Holes on separate anions were mostly tried only with parallel spins, so their net spin is undecided.", "known_error": "Against 60 measured levels of pairs, most of them in Si and none a deep one in an oxide, this method's HSE06 missed by 0.09 eV on average and by at most 0.42, so close levels or spins may be in the wrong order, and 14 of the 60 came out metastable or at or beyond a band's edge. Against 18 measured binding energies HSE06 missed by 0.21 eV on average and by at most 0.74, nearly always binding too strongly. Other functionals' values weren't checked against measurements. Levels in wide-gap oxides and nitrides are probably less sure, since they move with the share of exact exchange. The large cell moved about 95% of r²SCAN's levels and bindings by 0.09 eV or less, though it tends to move a layered host's further. Searching 61 defects again, with three times the random moves, found a lower state in HSE06 for 5 of them, by 0.2 to 0.5 eV, and at 7 of 183 stable charges.", "definitions": "The two parts are nearest neighbours of their kinds of site, except where an atom has left its site and joins them, and an interstitial lies beside its partner or on an atom beside it. A binding energy is the separate parts' energy less the pair's, so it's positive where they attract. At a fixed charge the parts share it in the cheapest way that their counted states allow, which may leave a hole (h⁺) or an electron (e⁻) to the crystal. At a given Fermi level each has its own stable charge, and electrons come and go at that level. A neutral defect is the lowest of its neutral state and its charged ones with their carriers given to the crystal, at the band's edge or self-trapped. Each charge has the lowest sites, shape and spin that were found for it, so a level may join states on unlike sites. Levels are thermodynamic. Stable charges, structures and unlabelled values are HSE06's. A level at or just beyond an edge is of a localised state, and may lie inside the real gap, above all where HSE06's is too narrow. Another functional's values are for the same charges, from its own valence band, and may lie outside its own gap. They're left out where no such state was obtained in it, or its lowest isn't counted. A state isn't counted if a carrier has over 30% of its weight spread on the far half of the atoms, so shallow, hydrogen-like levels are missing, and such a donor or acceptor shows as charged across the gap. Nor is one in which the host breaks down at an extreme charge, by joining its anions with more holes than the parts bring or by further atoms leaving their sites, though most that have a milder charge's shape do count, as do most pairs with v_O at +2. Such states weren't searched in full. A state's energy is its cell's less the perfect cell's, with its electrons exchanged at the valence band's top and no reservoir for its atoms. Its nearest atoms are in Å from its middle. An atom's moment is the spin in its share of the cell, which can be a neighbour's dangling bond's. A small v is a vacancy.", "notes_with_values_in_HSE06_unless_they_name_another_method": ["Some of these results are doubtful; see the notes after them."], "band_gap_eV": {"HSE06": 7.78, "PBE0": 8.55, "r2SCAN": 6.6}, "binding_energies": {"at_fixed_charge": [{"reaction": "Ga_Si(+1) + S_O(+2) → Ga_Si–S_O(+3)", "doubt": "Undecided, since in HSE06 it would move by -0.7 eV with the rearranged states that aren't counted.", "binding_eV": {"HSE06": 4.65, "PBE0": 4.66, "r2SCAN": 3.68, "r2SCAN_in_the_large_cell": 3.96}}, {"reaction": "Ga_Si(+1) + S_O(+1) → Ga_Si–S_O(+2)", "binding_eV": {"HSE06": 4.0, "PBE0": 4.01, "r2SCAN": 3.06, "r2SCAN_in_the_large_cell": 3.1}}, {"reaction": "Ga_Si(0) + S_O(+1) → Ga_Si–S_O(+1)", "binding_eV": {"HSE06": 2.8, "PBE0": 2.8, "r2SCAN": 2.36, "r2SCAN_in_the_large_cell": 2.29}}, {"reaction": "Ga_Si(-1) + S_O(+1) → Ga_Si–S_O(0)", "binding_eV": {"HSE06": 2.03, "PBE0": 2.03, "r2SCAN": 2.01, "r2SCAN_in_the_large_cell": 2.01}}, {"reaction": "Ga_Si(-1) + S_O(0) → Ga_Si–S_O(-1)", "binding_eV": {"HSE06": 0.72, "PBE0": 0.72, "r2SCAN": 0.73, "r2SCAN_in_the_large_cell": 0.73}}], "by_fermi_level_in_HSE06": [{"fermi_level": "the valence band's top", "reaction": "Ga_Si(+1) + S_O(+2) → Ga_Si–S_O(+3)", "binding_eV": {"HSE06": 4.65}}, {"fermi_level": "mid-gap", "reaction": "Ga_Si(-1) + S_O(0) → Ga_Si–S_O(-1)", "binding_eV": {"HSE06": 0.72}}, {"fermi_level": "the conduction band's bottom", "reaction": "Ga_Si(-1) + S_O(0) → Ga_Si–S_O(-1)", "binding_eV": {"HSE06": 0.72}}], "between_neutral_defects_in_HSE06": {"binding_eV": {"HSE06": 2.2}, "with_their_carriers_in_the_crystal": []}}, "stable_charges_in_HSE06": [3, 2, 1, 0, -1], "charge_transition_levels": [{"transition": "(+3/+2)", "above_valence_band_eV": {"HSE06": 0.7, "PBE0": 1.09, "r2SCAN": -0.33, "r2SCAN_in_the_large_cell": -0.32}, "below_conduction_band_in_HSE06_eV": 7.08}, {"transition": "(+2/+1)", "above_valence_band_eV": {"HSE06": 1.35, "PBE0": 1.75, "r2SCAN": 0.51, "r2SCAN_in_the_large_cell": 0.64}, "below_conduction_band_in_HSE06_eV": 6.43}, {"transition": "(+1/0)", "above_valence_band_eV": {"HSE06": 2.15, "PBE0": 2.54, "r2SCAN": 1.15, "r2SCAN_in_the_large_cell": 1.09}, "below_conduction_band_in_HSE06_eV": 5.64}, {"transition": "(0/-1)", "above_valence_band_eV": {"HSE06": 2.86, "PBE0": 3.25, "r2SCAN": 2.06, "r2SCAN_in_the_large_cell": 2.05}, "below_conduction_band_in_HSE06_eV": 4.92}], "parts_alone": {"Ga_Si": {"stable_charges_in_HSE06": [1, 0, -1], "charge_transition_levels": [{"transition": "(+1/0)", "above_valence_band_eV": {"HSE06": 0.15, "PBE0": 0.53, "r2SCAN": -0.18, "r2SCAN_in_the_large_cell": -0.16}, "below_conduction_band_in_HSE06_eV": 7.63}, {"transition": "(0/-1)", "above_valence_band_eV": {"HSE06": 1.38, "PBE0": 1.77, "r2SCAN": 0.79, "r2SCAN_in_the_large_cell": 0.81}, "below_conduction_band_in_HSE06_eV": 6.4}]}, "S_O": {"stable_charges_in_HSE06": [2, 1, 0], "charge_transition_levels": [{"transition": "(+2/+1)", "above_valence_band_eV": {"HSE06": 0.05, "PBE0": 0.44, "r2SCAN": -0.95, "r2SCAN_in_the_large_cell": -1.18}, "below_conduction_band_in_HSE06_eV": 7.74}, {"transition": "(+1/0)", "above_valence_band_eV": {"HSE06": 1.55, "PBE0": 1.94, "r2SCAN": 0.78, "r2SCAN_in_the_large_cell": 0.77}, "below_conduction_band_in_HSE06_eV": 6.23}], "levels_at_or_just_beyond_an_edge_in_HSE06": [{"transition": "(0/-1)", "above_valence_band_eV": {"HSE06": 8.1, "PBE0": 8.5, "r2SCAN": 7.15, "r2SCAN_in_the_large_cell": 7.15}, "below_conduction_band_in_HSE06_eV": -0.31, "below_conduction_band_in_PBE0_eV": 0.05}]}}, "states": [{"method": "HSE06", "charge": 3, "stable_for_fermi_levels_eV": [0.0, 0.7], "net_spin_μB": 0, "structure": "One Ga lies between the sites, with 3 O at 2.00 to 2.12 Å and 1 Si at 2.39 Å. One S lies 0.94 Å from a 4-fold site of Si, with 3 O at 1.52 to 1.65 Å. A 2-fold site of O is empty, 1.50 Å from the Ga and 2.54 Å from the S. Those two atoms are 3.13 Å apart.", "energy_eV": {"HSE06": -3480.604}, "of_which_Kumagai_Oba_correction_eV": 3.501, "nearest_atoms": ["Ga -0.82 -1.13 0.13", "S 1.26 0.96 -0.92", "O -0.01 1.79 -0.92", "O 1.52 0.80 0.56", "O 0.62 -0.52 -1.30", "Si -2.11 0.35 1.50", "O -0.50 -3.08 0.39", "O -2.23 -2.12 -0.99"], "next_state_found": {"method": "HSE06", "higher_by_eV": {"HSE06": 0.06}, "net_spin_μB": 0, "structure": "One S lies between the sites, with 2 O at 1.56 to 1.73 Å. One Ga lies between the sites, with 4 O at 1.73 to 1.96 Å. A 4-fold site of Si is empty, 1.23 Å from the S and 2.12 Å from the Ga. A 2-fold site of O is empty, 1.16 Å from the S and 3.29 Å from the Ga. The two empty sites are 1.62 Å apart. Those two atoms are 3.19 Å apart."}}, {"method": "HSE06", "charge": 2, "stable_for_fermi_levels_eV": [0.7, 1.35], "net_spin_μB": 1, "structure": "One S lies between the sites, with 1 O at 1.58 Å and 1 Si at 2.36 Å. One Ga lies between the sites, with 4 O at 1.74 to 2.01 Å. A 4-fold site of Si is empty, 1.55 Å from the S and 2.16 Å from the Ga. A 2-fold site of O is empty, 1.02 Å from the S and 3.36 Å from the Ga. The two empty sites are 1.62 Å apart. Those two atoms are 3.60 Å apart. Its largest moments, in μB, are 0.71 on S and 0.17 on O.", "energy_eV": {"HSE06": -3479.905}, "of_which_Kumagai_Oba_correction_eV": 1.574, "nearest_atoms": ["S -0.41 -1.30 0.25", "Ga 1.20 1.84 -0.46", "Si -2.39 -0.43 1.18", "O -0.26 -1.36 -1.32", "O -0.42 1.62 -1.06", "O 1.82 0.35 0.21", "O 2.59 2.91 -1.44", "O 1.43 3.57 0.54"], "next_state_found": {"method": "HSE06", "higher_by_eV": {"HSE06": 0.1}, "net_spin_μB": 1, "structure": "One S lies between the sites, with 1 O at 1.58 Å and 1 Si at 2.34 Å. One Ga lies between the sites, with 4 O at 1.74 to 2.04 Å. A 4-fold site of Si is empty, 1.61 Å from the S and 1.99 Å from the Ga. A 2-fold site of O is empty, 1.01 Å from the S and 3.46 Å from the Ga. The two empty sites are 1.62 Å apart. Those two atoms are 3.54 Å apart. Its largest moments, in μB, are 0.72 on S and 0.16 on O."}}, {"method": "HSE06", "charge": 1, "stable_for_fermi_levels_eV": [1.35, 2.15], "net_spin_μB": 0, "structure": "One S lies 0.77 Å from a 2-fold site of O, with 1 O at 1.63 Å, 1 Si at 2.25 Å and 1 Ga at 2.35 Å. One Ga lies between the sites, with 3 O at 1.74 to 2.06 Å and 1 S at 2.35 Å. A 4-fold site of Si is empty, 1.43 Å from the S and 1.40 Å from the Ga. Those two atoms are 2.35 Å apart.", "energy_eV": {"HSE06": -3478.553}, "of_which_Kumagai_Oba_correction_eV": 0.462, "nearest_atoms": ["S -0.69 -0.95 -0.29", "Ga 0.78 0.87 -0.23", "O -1.01 -0.94 1.32", "O 1.73 0.70 1.22", "O -0.50 2.06 -0.33", "O 2.23 0.98 -1.69", "Si 0.83 -2.39 -1.10"], "next_state_found": {"method": "HSE06", "higher_by_eV": {"HSE06": 0.09}, "net_spin_μB": 0, "structure": "One S lies 0.79 Å from a 2-fold site of O, with 1 O at 1.64 Å, 1 Si at 2.25 Å and 1 Ga at 2.34 Å. One Ga lies between the sites, with 3 O at 1.73 to 2.08 Å and 1 S at 2.34 Å. A 4-fold site of Si is empty, 1.43 Å from the S and 1.40 Å from the Ga. Those two atoms are 2.34 Å apart."}}, {"method": "HSE06", "charge": 0, "stable_for_fermi_levels_eV": [2.15, 2.86], "net_spin_μB": 1, "structure": "One S lies 0.61 Å from a 2-fold site of O, with 1 Si at 2.13 Å and 1 Ga at 2.34 Å. One Ga lies 0.47 Å from a 4-fold site of Si, with 3 O at 1.76 to 1.80 Å and 1 S at 2.34 Å. Those two atoms are 2.34 Å apart. Its largest moments, in μB, are 0.84 on S.", "energy_eV": {"HSE06": -3476.407}, "of_which_Kumagai_Oba_correction_eV": 0, "nearest_atoms": ["S -0.29 -0.84 -0.76", "Ga 0.29 0.84 0.76", "O 2.01 0.86 1.15", "O -0.33 2.24 -0.14", "O -0.73 0.00 1.97", "Si 1.37 -2.04 -1.35"], "next_state_found": {"method": "HSE06", "higher_by_eV": {"HSE06": 0.16}, "net_spin_μB": 1, "structure": "One Ga lies 0.32 Å from a 4-fold site of Si, with 3 O at 1.76 to 1.79 Å and 1 S at 2.30 Å. One S lies 0.68 Å from a 2-fold site of O, with 1 Si at 2.13 Å and 1 Ga at 2.30 Å. Those two atoms are 2.30 Å apart. Its largest moments, in μB, are 0.85 on S."}}, {"method": "HSE06", "charge": -1, "stable_for_fermi_levels_eV": [2.86, 7.78], "net_spin_μB": 0, "structure": "One S lies 0.67 Å from a 2-fold site of O, with 1 Si at 2.04 Å and 1 Ga at 2.20 Å. One Ga lies on a 4-fold site of Si, with 3 O at 1.79 to 1.82 Å and 1 S at 2.20 Å. Those two atoms are 2.20 Å apart.", "energy_eV": {"HSE06": -3473.548}, "of_which_Kumagai_Oba_correction_eV": 0.248, "nearest_atoms": ["S -0.51 -0.62 0.75", "Ga 0.51 0.62 -0.75", "O -0.25 2.18 -1.19", "O 2.18 0.87 -0.09", "O 0.55 -0.44 -2.22", "Si -2.29 0.25 1.23"], "next_state_found": {"method": "HSE06", "higher_by_eV": {"HSE06": 0.16}, "net_spin_μB": 0, "structure": "One S lies 0.75 Å from a 2-fold site of O, with 1 Si at 2.04 Å and 1 Ga at 2.18 Å. One Ga lies on a 4-fold site of Si, with 3 O at 1.79 to 1.81 Å and 1 S at 2.18 Å. Those two atoms are 2.18 Å apart."}}, {"method": "HSE06", "charge": -2, "stable_for_fermi_levels_eV": null, "net_spin_μB": 1, "structure": "One Ga lies 0.34 Å from a 4-fold site of Si, with 3 O at 1.88 to 1.91 Å and 1 S at 2.46 Å. One S lies between the sites, with 1 Si at 2.01 Å and 1 Ga at 2.46 Å. A 2-fold site of O is empty, 1.60 Å from the Ga and 1.03 Å from the S. Those two atoms are 2.46 Å apart. Its largest moments, in μB, are 0.43 on Ga, 0.21 on S and 0.12 on O.", "energy_eV": {"HSE06": -3464.486}, "of_which_Kumagai_Oba_correction_eV": 1.192}, {"method": "HSE06", "charge": -3, "stable_for_fermi_levels_eV": null, "net_spin_μB": 0, "structure": "One Ga lies 0.50 Å from a 4-fold site of Si, with 3 O at 1.85 to 1.88 Å and 1 Si at 2.44 Å. One S lies between the sites, with 2 Si at 2.13 to 2.32 Å and 3 O at 2.59 to 2.74 Å. A 2-fold site of O is empty, 1.15 Å from the Ga and 2.36 Å from the S. Those two atoms are 3.37 Å apart.", "energy_eV": {"HSE06": -3456.618}, "of_which_Kumagai_Oba_correction_eV": 2.699}], "search": {"charges_tried": [-3, -2, -1, 0, 1, 2, 3, 4, 5], "r2SCAN_relaxations_in_the_small_cell": 455, "r2SCAN_relaxations_in_the_main_cell": 69, "HSE06_relaxations": 43}, "host_crystal": {"lattice": "relaxed in r²SCAN", "primitive_cell_Å": ["4.9208 0.0000 0.0000", "-2.4604 4.2615 0.0000", "0.0000 0.0000 5.4165"], "atoms_Å": ["Si 2.3079 0.0000 3.6110", "Si -1.1539 1.9987 1.8055", "Si 1.3064 2.2628 0.0000", "O -1.0889 3.1153 2.9720", "O 0.3069 1.7608 1.1665", "O 0.7820 3.6469 4.7775", "O 3.2424 0.6146 2.4444", "O 1.3715 1.1462 4.2499", "O 2.7673 2.5007 0.6389"], "static_permittivity_in_r2SCAN_xx_yy_zz": [4.4, 4.4, 4.6], "supercells": {"small": {"atoms": 72, "nearest_image_Å": 10.1}, "main": {"atoms": 144, "nearest_image_Å": 13, "matrix": [[-2, 1, 0], [-2, -3, 0], [2, 1, 2]], "k_point": [0.23, -0.23, -0.25]}, "large": {"atoms": 288, "nearest_image_Å": 16.9}}}, "notes_on_the_results": {"notes_with_values_in_HSE06_unless_they_name_another_method": ["Ga_Si–S_O(+3) has rearranged so that the S lies 0.94 Å from a site of Si, so its binding and levels aren't those of a plain pair on nearest sites.", "Ga_Si–S_O(+3) has a charge correction of 3.5 eV, so its energy is less sure.", "Ga_Si–S_O(+4) has a state in which atoms of the host have joined or left their sites, which isn't counted, whether the host or a guest holds the further holes. It would lie under the less positive charges for a Fermi level below 0.78 eV.", "S_O(+2) moves, in r²SCAN, by +0.23 eV in the large cell, so its energy isn't converged with the size.", "As the cell gives it, S_O would also take the charge -2 within 0.3 eV of the conduction band. That isn't counted, as those electrons may be the host's own, and so may those of any level as near to that band.", "S_O(-2) has a state in which atoms of the host have left their sites to take the further electrons, which isn't counted. It would lie under the more positive charges for a Fermi level above 7.66 eV.", "S_O(+2) has a state in which atoms of the host have joined or left their sites, which isn't counted, whether the host or a guest holds the further holes. It would lie under the less positive charges for a Fermi level below 0.45 eV. The state that is given lies 0.40 eV above it.", "S_O(+3) has a state in which atoms of the host have joined or left their sites, which isn't counted, whether the host or a guest holds the further holes. It would lie under the less positive charges for a Fermi level below 0.45 eV.", "S_O(+4) has a state in which atoms of the host have joined or left their sites, which isn't counted, whether the host or a guest holds the further holes. It would lie under the less positive charges for a Fermi level below 0.17 eV."]}, "run_times": ["search of many r²SCAN relaxations, four at a time, in the small cell, 11 runs (72 atoms): 445 to 998 s each on 16 vCPUs (AMD EPYC).", "r²SCAN relaxation, in the main cell, 73 runs: 29 to 365 s each on 8 vCPUs (AMD EPYC, Intel Xeon).", "HSE06 band edges, in the primitive cell (9 atoms): 14 s on 32 vCPUs (AMD EPYC).", "r²SCAN band edges, in the primitive cell, 2 runs (9 atoms): 5 to 16 s each on 32 vCPUs (AMD EPYC).", "HSE06 relaxation, in the main cell, 44 runs: 5 to 19 s each on one H100.", "r²SCAN relaxation, in the large cell: 27 s on 32 vCPUs (AMD EPYC).", "r²SCAN relaxation, in the large cell, 5 runs: 6 to 9 s each on one H100.", "PBE0 relaxation, in the main cell, 6 runs: 5 to 8 s each on one H100.", "PBE0 band edges, in the primitive cell (9 atoms): 12 s on 32 vCPUs (AMD EPYC)."]}